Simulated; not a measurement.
{"formula": "KUO3I", "space_group": "P2_1/m", "property": "lattice thermal conductivity", "of": {"temperature_K": 600}, "method": {"name": "the phonons' Boltzmann equation with three-phonon, four-phonon and isotope scattering, and wave-like tunnelling between branches, on forces from r²SCAN", "program": "The DFT code, phono3py 4.13 and FourPhonon 1.3, with our own scripts for the force constants", "known_error": "In our tests near 300 K, some in PBEsol, crystals that were too anharmonic for this method or had imaginary modes came out at 0.3 to 4 times the measured value."}, "notes": ["The crystal is taken as perfectly ordered, and any mixing of its elements on one kind of site, as in a solid solution, would usually lower the conductivity, and greatly if their masses differ widely.", "Wavevectors q are in the reciprocal axes of the conventional cell.", "The vibrations are calculated without spin–orbit coupling, which can shift them with such heavy atoms.", "The remaining notes are on the crystal's structure and ground state.", "Where empty 5f levels set the gap, that in r²SCAN can be far narrower than a hybrid functional's, and we haven't tested it against measurement.", "With spin–orbit coupling a gap in r²SCAN is usually too narrow, so it needn't be nearer the real one than the gap without."], "caution": "Some of these results are doubtful; see the notes after them.", "values": {"conductivity_W_per_m_K": null}, "structure": {"cell": {"a": 7.02, "b": 4.2, "c": 9.472, "beta": 99.76}, "sites": [["K", "2e", 0.1164, 0.25, 0.2043], ["U", "2e", 0.4056, 0.25, 0.844], ["O", "2e", 0.1608, 0.25, 0.8881], ["O", "2e", 0.5408, 0.25, 0.0789], ["O", "2e", 0.6438, 0.25, 0.7929], ["I", "2e", 0.741, 0.25, 0.4172]], "relaxed_in": "r²SCAN", "starting_structure": "a calculated one, made by putting other elements into a structure from the Materials Project or the Crystallography Open Database and relaxing it with the learned potential PET-OMat"}, "ground_state": {"method": "r²SCAN", "program": "dft", "energy_above_hull_meV_per_atom": 0, "magnetic_order": "none"}, "notes_on_the_results": {"notes": ["The conductivity isn't settled, since at 600 K the calculated widths of its phonons are on average 27.6% of their frequencies, counting none as over 100%, and we trust this perturbation theory only up to 8%. Without four-phonon scattering, whose calculated rates are unsure once they are so high, the mean width would be 14.1%. The fitted force constants give no imaginary phonon.", "The solution itself came to 0.46 W/(m K), as a mean over directions. That and the figures below may be far off, and count as no values. In our tests, crystals that were too anharmonic mostly came out at 0.4 to 0.9 times their measured conductivities, but CuI at 4 times. The force constants were fitted to the forces in 118 randomly displaced supercells, with Born charges found by perturbation theory with r²SCAN.", "By direction, the solution came to 0.38 W/(m K) along a, 0.76 along b and 0.26 along c, and its principal values are 0.24, 0.38 and 0.76. The lowest lies 9° from the normal to a and b.", "The heat capacity is 1.72 MJ/(m³ K). In displacements as large as classical thermal motion's, the cubic forces are 22% of the harmonic ones. The strongest bonds set that figure, which says little of a loosely held atom. Over all the modes, most of which carry little heat, the phonons' widths are on average 27.6% of their frequencies, and would be 14.1% without four-phonon scattering. Four-phonon collisions make 36% of the scattering of those that carry the heat.", "Half of the heat is carried by phonons below 324 cm⁻¹, and nine tenths below 819, in a spectrum that reaches 889 and whose widest gap runs from 580 to 750. Half is carried by free paths of over 0.72 nm, in modes that hold 4.1% of the heat capacity. Half is carried by phonons that are faster than 2.3 km/s, and half by those that live longer than 0.22 ps. These medians follow whichever modes still carry the heat, so more scattering can raise them. Those figures are of the mean over directions. In the worst one, half of the heat is carried by modes that hold 0.17% of the heat capacity, and the carriers' velocities have a median component that way of 1.3 km/s, and their lifetimes a median of 0.46 ps. In the best, those are 3.4%, 2.4 km/s and 0.20 ps.", "By frequency, in steps of 100 cm⁻¹ from zero, the shares of the heat are 36, 7, 7, 10, 18, 12, 0, 1 and 10%. By branch, counted from the lowest at each wavevector, the first 6 carry 4, 9, 5, 7, 2 and 2%, and the other 30 together 71%.", "These are the 8 modes with the largest shares of the heat on this mesh of 819 wavevectors, each with its number of equivalent wavevectors, its frequency, speed and lifetime, and their joint share: branch 4 at q = (0, 1/13, 0), ×2, 25 cm⁻¹, 4.0 km/s, 5.2 ps, 3.0%; branch 2 at q = (0, 0, 1/7), ×2, 7 cm⁻¹, 1.3 km/s, 33 ps, 1.6%; branch 4 at q = (0, 1/13, 3/7), ×4, 30 cm⁻¹, 3.2 km/s, 2.9 ps, 1.2%; branch 2 at q = (1/9, 0, 0), ×2, 10 cm⁻¹, 1.9 km/s, 9.2 ps, 1.0%; branch 2 at q = (1/9, 1/13, 0), ×4, 15 cm⁻¹, 1.8 km/s, 5.7 ps, 1.0%; branch 2 at q = (1/9, 0, −1/7), ×2, 10 cm⁻¹, 1.6 km/s, 9.5 ps, 0.7%; branch 36 at q = (1/9, 1/13, 0), ×4, 845 cm⁻¹, 6.6 km/s, 0.55 ps, 0.7%; branch 2 at q = (0, 1/13, 0), ×2, 12 cm⁻¹, 1.9 km/s, 5.2 ps, 0.7%. The modes nearest Γ also stand for the longer waves that the mesh misses, so their shares, and those of the lowest frequencies, depend on the mesh. The four-phonon rates are sampled at random, so the lifetime and share of a mode that is scattered mostly that way can be far off.", "It would be 50% higher without four-phonon scattering, the same with one isotope of each element, and 2% lower by relaxation times, which treat every collision as resisting the flow. Tunnelling between modes gives 52% of it, or 0.24 W/(m K), which is left out of the shares of the heat above. Our own correction for the longest sound waves, which phono3py's mesh samples poorly, gives 3% of the conductivity. In grains of 100 nm, whose walls scatter every phonon, it is 0.46 W/(m K), or 100% as much. That includes 0.24 W/(m K) of tunnelling, which was calculated again with the walls' scattering added to the modes' widths. Of the heat in those grains, tunnelling aside, half is carried below 368 cm⁻¹ and nine tenths below 821, and the lowest three branches carry 17%. With tunnelling, the conductivity within such a grain is 0.38 W/(m K) along a, 0.75 along b and 0.25 along c. Tunnelling isn't calculated again for the mean values without four-phonon scattering and with one isotope of each element, but is held at 0.24 W/(m K).", "By the fitted force constants, the lowest optical mode at Γ is 23 cm⁻¹, with 42% of its kinetic energy on K, 37% on I and 13% on U; and the lowest mode of the waves that double the cell, at q = (1/2, 0, 0), is 16 cm⁻¹, moving the atoms mostly along c, with 57% of its kinetic energy on U, 31% on I and 11% on O. Under 40 cm⁻¹ the fit can be off by tens of cm⁻¹, and can hide a weak instability. A mode can be low because its atoms are heavy, so these shares needn't show which atom is held most loosely.", "At 600 K its phonons are strongly damped. Heat then also shifts their frequencies, which is left out, and can change the value by a third or more.", "A separate calculation of its harmonic spectrum, by frozen waves, found no imaginary mode at its own wavevectors."]}, "run_times": {"this_property": ["Drawing of randomly displaced supercells: 1 s on 4 vCPUs (AMD EPYC).", "r²SCAN single point, 98 runs: from 8 s (48 atoms, 6 k-points) to 88 s (36 atoms, 3×3×3 k-mesh) on 16 vCPUs, summing to 30 min.", "r²SCAN single point, 24 runs (36 atoms): from 14 s (2×2×2 k-mesh) to 19 s (8 k-points) on 4 vCPUs (AMD EPYC), summing to 6.9 min.", "r²SCAN DFPT permittivity and Born charges with their ground state (12 atoms, 80 k-points, 96-point k-mesh for the field's response in a reduced basis, 384-point k-mesh for the sum of the electric susceptibility): 5.8 min on 16 vCPUs (Intel Xeon).", "phono3py and FourPhonon, phonon Boltzmann transport with three-phonon scattering and randomly sampled four-phonon processes, after a fit of force constants to given forces (12 atoms, 819 three-phonon q-points): 4.5 min on 16 vCPUs (AMD EPYC).", "Together these used 11 vCPU-hours."]}}